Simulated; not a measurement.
{"formula": "DyMnO3", "space_group": "Pnma", "property": "phonon spectrum", "method": {"name": "harmonic phonons by finite displacements in r²SCAN+U", "program": "Our DFT code for the forces and phonopy 4.13 for the interpolation, with our own scripts for the force constants and sums", "known_error": "In our tests of r²SCAN on magnetic insulators, mostly with a U, the highest optical frequency at Γ, without any longitudinal shift, was typically 1% from the measured one and at worst 35% (17 crystals), and the entropy, which lacks the spins' part, up to 22% too low (4)."}, "notes": ["The force constants are from frozen waves at 8 distinct wavevectors, on a superlattice that is at least 10 Å across.", "The LO–TO splitting is from Born charges and ε∞ found by perturbation theory in our DFT code with PBEsol+U, on the crystal as relaxed in PBEsol+U, with a U of 3.9 eV on Mn, so the longitudinal modes and the highest frequency are less sure than the rest.", "The optical frequencies at Γ are without the shift of the longitudinal modes.", "The sums over the modes are given whether or not the crystal survives to each temperature, and leave out anharmonicity, thermal expansion and the spins' part.", "The sums also lack the part of the 4f electrons that are held in the core.", "An instability between the calculated wavevectors could be missed, as could a weak one to a uniform strain.", "The Debye temperature is that of a Debye spectrum with the same mean frequency, and can lie far from the usual one, which rests on the sound waves.", "The dispersion's lines are in the reciprocal axes of the conventional cell, and run from Γ up to the wave that doubles the primitive cell. A point with * is interpolated, which is least sure for the lowest branches, and can make a real mode imaginary. At ζ = 0 the longitudinal modes have their shift for that direction.", "Wavevectors q are in the reciprocal axes of the conventional cell.", "Our tests of these vibrations against measurement had no crystal with a partly filled 4f shell in the core.", "The remaining notes are on the crystal's structure and ground state.", "Dy is calculated as trivalent, with its 4f electrons held in the core, so their moment and levels are left out. Its PAW file is pslibrary's, regenerated with an added f projector that was set by agreement with VASP.", "In our tests on oxides, the gap in r²SCAN with a U missed measured ones by 0.5 eV on average, and was about as often too wide as too narrow.", "r²SCAN+U can choose the wrong magnetic order, or give one to a crystal that really has none."], "structure": {"cell": {"a": 5.83, "b": 7.379, "c": 5.264}, "sites": [["Dy", "4c", 0.0841, 0.25, 0.4814], ["Mn", "4a", 0, 0, 0], ["O", "4c", 0.4609, 0.25, 0.6152], ["O", "8d", 0.1733, 0.5546, 0.7014]], "relaxed_in": "r²SCAN+U (U = 1.7 eV on Mn)", "starting_structure": "a measured one from the Crystallography Open Database"}, "values": {"has_imaginary_modes": false, "highest_frequency_cm-1": 668, "optical_frequencies_at_gamma_cm-1": [83, 98, 113, 113, 120, 131, 139, 151, 163, 166, 166, 181, 182, 201, 205, 230, 258, 266, 274, 284, 285, 288, 311, 320, 324, 325, 325, 332, 333, 336, 340, 343, 361, 363, 373, 390, 395, 409, 453, 464, 470, 474, 486, 507, 511, 523, 532, 533, 535, 540, 570, 574, 575, 581, 585, 595, 625], "highest_longitudinal_frequency_at_gamma_cm-1": 668, "frequencies_at_zone_boundary_cm-1": {"q = (0, 1/2, 0)": [70, 70, 77, 77, 101, 101, 113, 113, 125, 125, 140, 140, 179, 179, 193, 193, 219, 219, 233, 233, 267, 267, 271, 271, 298, 298, 321, 321, 324, 324, 331, 331, 342, 342, 369, 369, 374, 374, 424, 424, 446, 446, 466, 466, 488, 488, 501, 501, 509, 509, 540, 540, 553, 553, 560, 560, 603, 603, 661, 661], "q = (1/2, 0, 0)": [74, 74, 84, 84, 113, 113, 113, 113, 125, 125, 135, 135, 160, 160, 203, 203, 220, 220, 233, 233, 245, 245, 286, 286, 309, 309, 312, 312, 322, 322, 341, 341, 349, 349, 360, 360, 396, 396, 418, 418, 447, 447, 463, 463, 481, 481, 506, 506, 511, 511, 549, 549, 557, 557, 576, 576, 604, 604, 622, 622], "q = (1/2, 1/2, 0)": [75, 75, 75, 75, 98, 98, 98, 98, 140, 140, 140, 140, 208, 208, 208, 208, 217, 217, 217, 217, 254, 254, 254, 254, 302, 302, 302, 302, 332, 332, 332, 332, 381, 381, 381, 381, 410, 410, 410, 410, 436, 436, 436, 436, 500, 500, 500, 500, 518, 518, 518, 518, 554, 554, 554, 554, 631, 631, 631, 631], "q = (1/2, 0, 1/2)": [75, 75, 93, 93, 103, 103, 105, 105, 119, 119, 159, 159, 170, 170, 194, 194, 208, 208, 240, 240, 259, 259, 261, 261, 277, 277, 302, 302, 326, 326, 358, 358, 360, 360, 367, 367, 404, 404, 410, 410, 421, 421, 428, 428, 456, 456, 531, 531, 540, 540, 546, 546, 573, 573, 580, 580, 600, 600, 607, 607], "q = (0, 0, 1/2)": [82, 82, 87, 87, 93, 93, 112, 112, 121, 121, 148, 148, 173, 173, 209, 209, 213, 213, 244, 244, 247, 247, 254, 254, 290, 290, 312, 312, 314, 314, 324, 324, 368, 368, 372, 372, 384, 384, 416, 416, 436, 436, 442, 442, 464, 464, 517, 517, 519, 519, 548, 548, 563, 563, 575, 575, 627, 627, 638, 638], "q = (1/2, 1/2, 1/2)": [84, 84, 84, 84, 98, 98, 98, 98, 135, 135, 135, 135, 198, 198, 198, 198, 237, 237, 237, 237, 250, 250, 250, 250, 277, 277, 277, 277, 336, 336, 336, 336, 390, 390, 390, 390, 401, 401, 401, 401, 428, 428, 428, 428, 477, 477, 477, 477, 532, 532, 532, 532, 582, 582, 582, 582, 615, 615, 615, 615], "q = (0, 1/2, 1/2)": [88, 88, 96, 96, 102, 102, 108, 108, 111, 111, 122, 122, 215, 215, 217, 217, 219, 219, 225, 225, 243, 243, 256, 256, 264, 264, 310, 310, 316, 316, 337, 337, 355, 355, 366, 366, 419, 419, 419, 419, 431, 431, 459, 459, 480, 480, 482, 482, 520, 520, 525, 525, 550, 550, 582, 582, 638, 638, 640, 640]}, "dispersion_cm-1": {"(ζ, 0, 0)": {"ζ = 0": [0, 0, 0, 83, 98, 113, 113, 120, 131, 139, 151, 163, 166, 166, 181, 182, 201, 207, 230, 266, 274, 284, 285, 288, 294, 311, 320, 324, 325, 325, 332, 335, 336, 340, 343, 361, 373, 390, 395, 409, 447, 453, 464, 470, 474, 486, 507, 511, 532, 533, 535, 540, 548, 570, 574, 581, 585, 595, 612, 625], "ζ = 1/4*": [43, 49, 75, 86, 92, 113, 114, 124, 124, 129, 137, 155, 162, 163, 194, 201, 203, 209, 225, 256, 262, 265, 288, 296, 296, 301, 315, 315, 324, 332, 335, 339, 340, 348, 351, 361, 377, 401, 403, 414, 445, 447, 461, 474, 475, 491, 498, 518, 521, 529, 530, 542, 550, 572, 573, 579, 590, 607, 611, 626], "ζ = 1/2": [74, 74, 84, 84, 113, 113, 113, 113, 125, 125, 135, 135, 160, 160, 203, 203, 220, 220, 233, 233, 245, 245, 286, 286, 309, 309, 312, 312, 322, 322, 341, 341, 349, 349, 360, 360, 396, 396, 418, 418, 447, 447, 463, 463, 481, 481, 506, 506, 511, 511, 549, 549, 557, 557, 576, 576, 604, 604, 622, 622]}, "(0, ζ, 0)": {"ζ = 0": [0, 0, 0, 83, 98, 113, 113, 120, 131, 139, 151, 166, 166, 178, 181, 196, 201, 205, 230, 258, 266, 274, 284, 285, 288, 311, 320, 324, 325, 325, 332, 333, 338, 340, 343, 361, 363, 390, 395, 409, 453, 458, 464, 470, 474, 486, 507, 511, 523, 532, 533, 536, 540, 570, 574, 575, 585, 595, 625, 668], "ζ = 1/4*": [37, 40, 66, 87, 99, 104, 108, 122, 129, 130, 144, 155, 175, 180, 183, 202, 205, 208, 228, 252, 267, 270, 274, 290, 290, 297, 312, 322, 325, 326, 329, 338, 338, 349, 352, 363, 376, 384, 401, 409, 453, 463, 464, 465, 475, 489, 507, 510, 516, 517, 534, 541, 541, 562, 566, 566, 598, 599, 641, 668], "ζ = 1/2": [70, 70, 77, 77, 101, 101, 113, 113, 125, 125, 140, 140, 179, 179, 193, 193, 219, 219, 233, 233, 267, 267, 271, 271, 298, 298, 321, 321, 324, 324, 331, 331, 342, 342, 369, 369, 374, 374, 424, 424, 446, 446, 466, 466, 488, 488, 501, 501, 509, 509, 540, 540, 553, 553, 560, 560, 603, 603, 661, 661]}, "(0, 0, ζ)": {"ζ = 0": [0, 0, 0, 83, 98, 113, 113, 120, 131, 139, 151, 163, 166, 166, 182, 198, 201, 205, 258, 266, 269, 274, 284, 285, 288, 313, 320, 324, 325, 325, 333, 336, 340, 343, 344, 361, 363, 373, 390, 395, 424, 453, 464, 470, 486, 507, 511, 519, 523, 533, 534, 535, 540, 574, 575, 581, 585, 595, 625, 654], "ζ = 1/4*": [47, 48, 88, 89, 98, 105, 112, 113, 124, 130, 131, 160, 164, 178, 191, 198, 212, 216, 246, 254, 254, 269, 269, 278, 279, 309, 313, 314, 316, 319, 322, 328, 355, 357, 369, 373, 375, 379, 386, 398, 433, 442, 451, 473, 477, 486, 500, 517, 532, 535, 538, 539, 548, 567, 572, 578, 608, 610, 632, 650], "ζ = 1/2": [82, 82, 87, 87, 93, 93, 112, 112, 121, 121, 148, 148, 173, 173, 209, 209, 213, 213, 244, 244, 247, 247, 254, 254, 290, 290, 312, 312, 314, 314, 324, 324, 368, 368, 372, 372, 384, 384, 416, 416, 436, 436, 442, 442, 464, 464, 517, 517, 519, 519, 548, 548, 563, 563, 575, 575, 627, 627, 638, 638]}}, "density_of_states": {"bin_width_cm-1": 40, "percent_of_modes": [0, 3, 11, 6, 5, 7, 9, 7, 8, 7, 7, 6, 5, 9, 5, 5, 1]}, "mean_frequency_cm-1": 336, "mean_frequency_by_element_cm-1": {"Dy": 133, "Mn": 292, "O": 419}, "debye_temperature_of_the_mean_frequency_K": 645, "widest_gap_cm-1": 0, "zero_point_energy_meV_per_atom": 62.5, "vibrational_free_energy_meV_per_atom": {"50 K": 62, "100 K": 61, "200 K": 52, "298 K": 35, "600 K": -53, "1000 K": -227}, "vibrational_entropy_J_per_K_mol_atoms": {"50 K": 1.3, "100 K": 4.8, "200 K": 12.9, "298 K": 19.9, "600 K": 35.2, "1000 K": 47.4}, "isochoric_heat_capacity_J_per_K_mol_atoms": {"50 K": 2.9, "100 K": 7.8, "200 K": 15.6, "298 K": 19.6, "600 K": 23.4, "1000 K": 24.4}, "isochoric_specific_heat_at_298_K_J_per_g_K": 0.369, "mean_on_site_force_constant_N_per_m": {"Dy": 220, "Mn": 336, "O": 182}, "rms_displacement_along_one_axis_at_298_K_Å": {"Dy": 0.066, "Mn": 0.062, "O": 0.075}, "rms_displacement_along_one_axis_at_0_K_Å": {"Dy": 0.031, "Mn": 0.037, "O": 0.054}, "rms_displacement_by_axis_at_298_K_Å": {"Dy": {"a": 0.062, "b": 0.068, "c": 0.068}, "Mn": {"a": 0.069, "b": 0.058, "c": 0.06}, "O": {"a": 0.077, "b": 0.075, "c": 0.073}}}, "measured": ["Measured: highest zone-centre phonon 613.5 cm⁻¹ (single crystal, polarized micro-Raman at room temperature)."], "ground_state": {"method": "r²SCAN+U", "program": "our DFT code", "energy_above_hull_meV_per_atom": 0, "magnetic_order_without_4f_moments": "ferromagnetic"}, "notes_on_the_results": {"notes": ["The zone's boundary is listed only where a wave doubles the cell. The softest mode there has 72% of its kinetic energy on Dy, 15% on Mn and 13% on O, and moves the atoms mostly along c. Dy moves furthest.", "The spectrum has no gap wider than 6 cm⁻¹.", "The forces are those of its calculated ferromagnetic order at 0 K.", "The remaining notes are on the crystal's structure and ground state.", "The gap depends on the magnetic order: on the k-points of the final runs in r²SCAN+U, an order with opposed spins at +4.0 meV per Mn has a gap about 0.9 eV wider than the given order's."]}, "run_times": {"this_property": ["Our DFT code, r²SCAN+U single point, 81 runs (spin-polarised): from 26 s (20 atoms, 256 k-points) to 4.3 min (40 atoms, 128 k-points) on 16 vCPUs, summing to 2.9 h.", "Our DFT code, PBEsol+U single point, 6 runs (20 atoms, spin-polarised): from 7 s (24 k-points, light settings) to 98 s (180 k-points) on 4 vCPUs, summing to 3.2 min.", "Our DFT code, PBEsol+U search for the lowest filling of the orbitals, 2 runs (20 atoms, 18 k-points, spin-polarised, light settings): 6 to 8 s each on 4 vCPUs (Intel Xeon 6975P-C).", "Our DFT code, PBEsol+U relaxation (20 atoms, 90 k-points, spin-polarised, 6 steps): 3.7 min on 4 vCPUs (Intel Xeon Platinum 8375C).", "Our DFT code, PBEsol+U single point with band energies (20 atoms, 180 k-points, bands at 127 k-points, spin-polarised): 35 s on 16 vCPUs (Intel Xeon).", "Our DFT code, PBEsol+U single point with band energies, 2 runs (20 atoms, 180 k-points, spin-polarised): 37 s (bands at 19 k-points) and 60 s (bands at 20 k-points) on 4 vCPUs.", "Our DFT code, PBEsol+U DFPT permittivity and Born charges with their ground state (20 atoms, 180 k-points, 720-point k-mesh for the field's response in a reduced basis, spin-polarised): 15 min on 16 vCPUs (AMD EPYC).", "phonopy, phonon spectrum and thermal properties from given force constants (20 atoms): 8 s on 4 vCPUs (Intel Xeon).", "phonopy, phonon density of states from given force constants (20 atoms): 3 s on 4 vCPUs (Intel Xeon).", "phonopy, phonon dispersion from given force constants (20 atoms): 2 s on 4 vCPUs (Intel Xeon).", "Together these used 51 vCPU-hours."]}}